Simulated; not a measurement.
{"formula": "Ba2V4Te3O18", "space_group": "C2/c", "property": "a calculation that gave no result", "of": "the gap in a hybrid that is tuned to an exact condition in this crystal", "method": {"name": "an optimally tuned hybrid, starting from the crystal as relaxed in r²SCAN", "program": "Our DFT code; Quantum ESPRESSO 7.5 and the patched development version 8.0dev_s227 for the tuning; Wannier90 4.0.3", "in_general": "It is a PBE-based variant of Wing et al.'s hybrid (arXiv:2012.03278). Exact exchange has a share 1/ε∞ at long range. At short range it is tuned until removing an electron from a valence Wannier function costs its level's depth. Elements beyond Ni bring spin–orbit coupling. On 16 simple solids' measured cells, ours missed measured gaps by 0.13 eV on average, 0.4 at worst, allowing for omitted zero-point motion. Quantum ESPRESSO gives the energies, Wannier90 the function, pydefect the images' term and our DFT code the bands. Our own scripts find the share and the function's level and spread, and take spin–orbit coupling and off-mesh edges from a simpler hybrid."}, "notes": ["Its times may leave out other runs that it had begun."], "structure": {"cell": {"a": 19.897, "b": 5.672, "c": 14.824, "beta": 99.09}, "sites": [["Ba", "8f", 0.1648, 0.0761, 0.2937], ["V", "8f", 0.0169, 0.1014, 0.101], ["V", "8f", 0.2264, 0.0269, 0.0881], ["Te", "4e", 0, 0.635, 0.25], ["Te", "8f", 0.1102, 0.3965, 0.9681], ["O", "8f", 0.0264, 0.1814, 0.9822], ["O", "8f", 0.0442, 0.1438, 0.6848], ["O", "8f", 0.054, 0.2205, 0.3764], ["O", "8f", 0.0793, 0.278, 0.1483], ["O", "8f", 0.0909, 0.3157, 0.843], ["O", "8f", 0.167, 0.1209, 0.9872], ["O", "8f", 0.1962, 0.1863, 0.6443], ["O", "8f", 0.1942, 0.4258, 0.4359], ["O", "8f", 0.2371, 0.252, 0.1593]], "relaxed_in": "r²SCAN", "starting_structure": "a measured one from the Crystallography Open Database"}, "notes_on_the_results": {"notes": ["The electrons did not reach self-consistency in the tuning's supercell."]}, "run_times": {"this_calculation": ["Our DFT code, r²SCAN DFPT permittivity and Born charges with their ground state (54 atoms, 15 k-points, further k-points of its own for the field's response): 47 s on 16 vCPUs (AMD EPYC)."]}}